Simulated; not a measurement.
{"formula": "Sr2Ag3In4Sn", "space_group": "P-4m2", "property": "Bader charges", "method": {"name": "r²SCAN, with Bader's analysis of the density", "program": "our DFT code", "known_error": "In our tests on over 100 crystals, our DFT code's and VASP's mean charges of an element differed by 0.01 e in the median, and by about 0.3 e at most, in perchlorates, where our DFT code's match a calculation with all the electrons."}, "notes": ["Sites are numbered by element in the order of the structure's list, and are given only where an element's atoms differ by 0.05 e or more.", "A Bader charge is not an oxidation state: in a salt it's usually smaller, and in an alloy it also counts how the atoms share the space.", "Our own script averages the atoms' charges, and gives any maximum of the density on a bond between two like atoms of a non-metal or metalloid to those atoms.", "Electrons between the atoms, as in an electride, count as an atom's unless the density has a maximum there.", "The values leave out spin–orbit coupling."], "values": {"mean_charges_e": {"Sr": 1.41, "Ag": -0.67, "In": -0.12, "Sn": -0.33}, "charges_of_unlike_sites_e": {"Ag1": -0.43, "Ag2": -0.79, "In1": -0.02, "In2": 0.0, "In3": -0.23}, "mean_basin_volumes_Å3": {"Sr": 21.3, "Ag": 26.4, "In": 27.1, "Sn": 30.1}}, "structure": {"cell": {"a": 4.591, "c": 12.351}, "sites": [["Sr", "2g", 0, 0.5, 0.2573], ["Ag", "1a", 0, 0, 0], ["Ag", "2g", 0, 0.5, 0.636], ["In", "1c", 0.5, 0.5, 0.5], ["In", "1d", 0, 0, 0.5], ["In", "2g", 0, 0.5, 0.8559], ["Sn", "1b", 0.5, 0.5, 0]], "relaxed_in": "r²SCAN", "starting_structure": "a calculated one from the Alexandria database"}, "ground_state": {"method": "r²SCAN", "program": "our DFT code", "energy_above_hull_meV_per_atom": 35, "magnetic_order": "none"}, "run_times": {"this_property": ["Our DFT code, r²SCAN single point with Bader charges (10 atoms, 324 k-points): 46 s on 4 vCPUs (Intel Xeon)."]}}